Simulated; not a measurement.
{"formula": "YTa6Sn6", "space_group": "P6/mmm", "property": "optical response and colour of a metal", "method": {"name": "r²SCAN", "program": "dft", "known_error": "In our tests on 21 metals, its reflectance near 633 nm missed the measured one by 4 percentage points in the median, but by 19 to 28 in copper, TiN and AuAl₂, and in an earlier test by 38 in VN."}, "notes": ["The spectrum is that of independent particles, without local fields or spin–orbit coupling. The free electrons' damping isn't calculated, but taken as 0.1 eV. The transitions between bands are smeared by 0.1 eV, and their lifetimes, which would smooth peaks and dips, are left out.", "A reflectance is a flat surface's at normal incidence, and the colour is that of its mirror reflection in daylight. They and ε are means over polarisations. The film is free-standing and has that mean ε, and the sunlight is AM1.5G. The sphere is far smaller than the wavelength, and a value for a range is a mean over photon energy.", "The lowest plasmon is taken as the first energy at which ε₁ rises through zero with an ε₂ under 2, or under 5 if that zero is sharp. The strongest peak of energy loss can lie far higher. Over 8 eV ε₁ often grazes zero, so the plasmon can be many eV wide, and another zero could have counted. Its energy hasn't been tested against measurement."], "structure": {"cell": {"a": 5.75, "c": 9.586}, "sites": [["Y", "1a", 0, 0, 0], ["Ta", "6i", 0.5, 0, 0.2493], ["Sn", "2c", "1/3", "2/3", 0], ["Sn", "2d", "1/3", "2/3", 0.5], ["Sn", "2e", 0, 0, 0.3294]], "relaxed_in": "r²SCAN", "starting_structure": "a guess, made by putting other elements into another crystal's structure, and relaxing or resizing it with learned potentials"}, "values": {"unscreened_plasma_energy_of_free_electrons_eV": 2.43, "least_unscreened_plasma_energy_over_polarisations_eV": 1.8, "polarisation_of_plasmon_and_onset": "across c", "lowest_plasmon_eV": 17.33, "interband_onset_eV": null, "reflectance_percent": {"450 nm": 46, "550 nm": 49, "633 nm": 52, "650 nm": 53}, "permittivity_at_633_nm": {"ε1": 1.5, "ε2": 19}, "interband_ε2": {"0.5 eV": 56, "0.75 eV": 52, "1 eV": 39, "1.25 eV": 31, "1.5 eV": 31, "2 eV": 19, "3 eV": 15, "5 eV": 13}, "colour_CIELAB": {"L*": 75, "a*": 2, "b*": 3, "C*": 3}, "sunlight_absorbed_by_an_opaque_piece_percent": 45, "daylight_through_a_10_nm_film_percent": 25, "width_of_hyperbolic_range_eV": 0.0, "absorption_of_a_small_sphere_in_water_um2_per_um3": {"400 to 700 nm": 13, "700 to 1350 nm": 4.5}, "mean_interband_ε2_from_800_to_2500_nm": 41}, "ground_state": {"method": "r²SCAN", "program": "dft", "energy_above_hull_meV_per_atom": 0, "magnetic_order": "none"}, "notes_on_the_results": {"notes": ["The free electrons' plasma energy is 2.43 eV (2.7 across c and 1.8 along c). The plasmon is given for light polarised across c, where the crystal conducts best. That polarisation's ε₁ first rises through zero at 0.32 eV, but with an ε₂ of 79 that is too damped to count as a plasmon. The lowest zero that is sharp, or has little loss, is the plasmon at 17.33 eV.", "For light polarised across c, the ε₂ of the transitions between bands is already over 1 at 0.3 eV, the lowest energy that is looked at, so no onset is given. A clear window, in which it stays under 1 just above the plasmon, is looked for only where the plasmon lies under 5 eV.", "The absorption of a small sphere of it in water has no strong, clear peak between 0.5 and 5 eV, but rises to 39 μm² per μm³ by 5 eV. The sphere's plasmon needs ε₁ near −3.5 and a small ε₂.", "From 2.86 eV to 3.57 eV, ε₁ is negative for one polarisation and positive for another, and that is the widest of several such stretches. But to count as hyperbolic it has to be larger in size than ε₂ in both, and no such range is 0.05 eV wide. Within that stretch it comes nearest at 3.24 eV, where ε is 4.6 + 13i across c and −2.6 + 14i along c."]}, "run_times": {"this_property": ["r²SCAN single point with independent-particle optics (13 atoms, 320 k-points, 201 bands, k·p interpolation between the k-points): 96 s on 4 vCPUs (AMD EPYC)."]}}